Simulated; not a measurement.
{"formula": "La2Co2P2N", "space_group": "C2/m", "property": "plasma frequency and Fermi velocity", "method": {"name": "r²SCAN", "program": "The DFT code and BoltzTraP2 26.3.1", "known_error": "In our tests on 28 metals, its plasma frequencies missed the measured ones by 13% in the median and were mostly too high, most of all in the magnets Fe and FeSn, at 1.7 and 2.6 times the measured."}, "notes": ["BoltzTraP2 interpolated the bands from 466 irreducible k-points. The sums over the Fermi surface are at 300 K, without spin–orbit coupling. The plasma frequency is Drude's, unscreened. All electrons are taken to have one mean free path λ, which isn't calculated. Correlations that make electrons heavier are left out.", "These are the figures of the magnetic order that is given, and can change much with that order.", "The remaining notes are on the crystal's structure and ground state.", "A non-collinear magnetic order, of which none was calculated, may be lower.", "r²SCAN can give a metal moments that are too large, or that the real one lacks, and can choose the wrong order.", "r²SCAN puts the magnetic metals Cr, Fe and Co too low in energy beside many of their compounds, so this crystal's energy above the hull may be too high."], "caution": "The crystal's structure or ground state is in some doubt; see the notes after the results.", "structure": {"cell": {"a": 11.051, "b": 3.801, "c": 6.834, "beta": 124.49}, "sites": [["La", "4i", 0.4485, 0, 0.707], ["Co", "4i", 0.1945, 0, 0.0775], ["P", "4i", 0.1905, 0, 0.7419], ["N", "2a", 0, 0, 0]], "relaxed_in": "r²SCAN", "starting_structure": "a calculated one from the Alexandria database"}, "values": {"plasma_frequency_eV": 2.87, "rms_fermi_velocity_1e5_m_per_s": 2.79, "resistivity_times_mean_free_path_1e-16_ohm_m2": 18.5, "lowest_plasma_frequency_eV": 2.1, "highest_plasma_frequency_eV": 3.42, "resistivity_times_mean_free_path_along_best_axis_1e-16_ohm_m2": 13.8, "resistivity_times_mean_free_path_along_worst_axis_1e-16_ohm_m2": 29.0, "spin_polarisation_of_current_percent": 32}, "ground_state": {"method": "r²SCAN", "program": "dft", "energy_above_hull_meV_per_atom": 154, "magnetic_order": "ferromagnetic", "kind_of_order_is_decided_in_this_method": false}, "notes_on_the_results": {"notes": ["The plasma frequency is 3.42 eV along b, 2.95 at 15° from the normal to the bc plane and 2.10 at 15° from c, with a root mean square of 2.87.", "The resistivity times λ is 13.8 × 10⁻¹⁶ Ω m² along b, 17.9 at 14° from a and 29.0 at 14° from the normal to the ab plane, with a harmonic mean of 18.5.", "The mean plasma frequency is 2.33 eV for the majority spin and 1.68 eV for the minority spin, which add in squares. In these sums the two spins have 0.33 and 0.36 states per eV and atom, with root-mean-square velocities of 3.28 and 2.26 × 10⁵ m/s. With one relaxation time, the current's spin polarisation is 32%, in favour of the majority spin.", "The remaining notes are on the crystal's structure and ground state.", "The magnetic order is undecided, since the lowest states are too close to rank with confidence."]}, "run_times": {"this_property": ["r²SCAN single point with band energies, 3 runs (7 atoms, 1,152 k-points, spin-polarised): from 15 s (bands at 186 k-points) to 71 s (bands at 466 k-points) on 16 vCPUs, summing to 2.1 min.", "BoltzTraP2, band interpolation and Boltzmann transport, 2 runs (7 atoms): 5 s (9 bands, 186 irreducible k-points) and 7 s (10 bands, 466 irreducible k-points) on 4 vCPUs (AMD EPYC).", "Together these used 34 vCPU-minutes."]}}